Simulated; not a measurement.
{"fragment": "AlH2(N(CH3)2)", "formula": "AlC2H8N", "face": "RhAl(110)", "about": "Part of a network of reactions for the thermal atomic layer deposition of RhAl on itself. The slab was cut from the crystal at rev-vdW-DF2's lattice (a = 2.990 Å), and is 6.4 Å thick, with its lowest 50% of atoms held and Al and Rh outermost. In rev-vdW-DF2 it had the lowest surface energy of 8 endings of 5 low-index faces that aren't polar, each in its smallest cell, at chemical potentials midway between those of the film's equilibria with its two neighbouring solids. In rev-vdW-DF2's tests of this slab with Cl, CO and an adatom, a finer k-mesh than the energies' moved an energy of adsorption by up to 0.04 eV (2.3%), a wider cell (where the site was the same) by 0.009 eV (0.5%), and more held layers by 0.06 eV (3.7%), where the percentages are of those energies' mean size.", "method": "Plane-wave PAW DFT. rev-vdW-DF2 made the structures and vibrations, from starts that learned potentials proposed, and r²SCAN+rVV10, optB88-vdW and RPBE are single points on those structures. optB88-vdW is close kin to rev-vdW-DF2, so their agreement shows little, and RPBE has no dispersion, so it binds large fragments too weakly. A star marks what is adsorbed. Each fragment is alone in its cell on a clean face, where a film that grows is crowded and rough. Energies are electronic, with no zero-point energy unless they say so. The slab is Al32Rh32, with its lowest 32 atoms held, in a cell of 1.01 nm² by 25 Å, with a dipole correction. Its k-mesh is 2×2 shifted for structures and 3×3 for energies, which are extrapolated from a Gaussian smearing of 0.2 eV. Each energy had a search for lower electronic states. rev-vdW-DF2's also tested for a magnet, and the other methods have spin only where it found one. Free molecules and solids were relaxed in rev-vdW-DF2 too, in cells and meshes of their own, and each method has one cutoff for them and the slab. Atoms count as bonded within 1.22 times the sum of their covalent radii plus 0.1 Å, and hollows of different stacking aren't told apart. Wavenumbers are with the slab held still, so by the reduced mass the stretch of a bond to one of its atoms is too low, by up to about half where that atom is much the lighter.", "search": "The learned potential PET-MAD relaxed 112 starts, which were made by docking it at random sites. It then tried 64 changes to the lowest. Another learned potential relaxed 144 more starts. DFT relaxed 3 of the proposed structures.", "known_errors": ["Against 9 binding energies of H, O and small molecules on Ru, Rh and Ir, derived from measurements, the mean absolute error was 0.33 eV (29% of the mean size) in rev-vdW-DF2, 0.49 (43%) in r²SCAN+rVV10, 0.33 (29%) in optB88-vdW and 0.29 (25%) in RPBE. In rev-vdW-DF2, all of them were too strong. RPBE's error is mostly that of NH₃ and two alkanes, which it binds too weakly or not at all. In rev-vdW-DF2, 7 differences between them of over 0.2 eV (0.61 on average) were 25% off, and 100% had the right sign. So rev-vdW-DF2 missed our pass mark (0.2 eV and 25%, with differences under 50% off and 85% right in sign). Trends between faces are barely tested. No measured case had a halogen, a precursor or a large ligand, or was on Mo or a compound.", "In all 26 whole reactions that were checked against tabulated enthalpies (of metal halides, carbonyls and RuO₄), all four methods put the way from the gaseous precursor to the film too far uphill, by a mean 1.6 to 1.9 eV a molecule (47% to 57% of the mean size). Their spread doesn't show this error, and how it's shared among the steps is unknown.", "A random 75 early fragments were searched again, about three times as hard and from another seed. In rev-vdW-DF2 that found a state over 0.1 eV lower (3% of a mean formation energy) in 6 of them, by at most 0.8 eV. The larger ones among them had had about 50 to 65 starts on PET-MAD, where later ones have 112."], "first_starts_that_became_something_else_on_PET-MAD": {"AlH(N(CH3)2)* + H*": 14, "Al(N(CH3)2)* + 2 H*": 7}, "adsorption_energy_eV": {"reaction": "AlH2(N(CH3)2)(g) → AlH2(N(CH3)2)*", "rev-vdW-DF2": -3.19, "r²SCAN+rVV10": -3.69, "optB88-vdW": -3.02, "RPBE": -2.53, "range": "1.16 eV, 37% of their mean size (0.67 eV without RPBE)", "signs": "agree"}, "formation_energy_eV": {"reaction": "Al(solid) + 2 CH4(g) + NH3(g) → AlH2(N(CH3)2)* + 1.5 H2(g)", "rev-vdW-DF2": -0.82, "r²SCAN+rVV10": -0.94, "optB88-vdW": -0.87, "RPBE": 0.23, "range": "1.17 eV, 164% of their mean size (0.12 eV without RPBE)", "signs": "differ, but only by RPBE's"}, "desorption": {"about": "Whole, by detailed balance with an ideal gas, assuming that every collision sticks with no barrier, on 15 sites a nm². It may react sooner. The adsorbate's atoms vibrate harmonically on a rigid slab, with imaginary modes and those under 50 cm⁻¹ raised to that, which understates the entropy of what is loosely bound.", "°C": [200, 300, 400], "rev-vdW-DF2_zero_point_change_on_adsorbing_eV": -0.0, "free_energy_of_adsorption_at_10_Pa_eV": {"rev-vdW-DF2": [-1.99, -1.75, -1.51], "r²SCAN+rVV10": [-2.49, -2.25, -2.01], "optB88-vdW": [-1.82, -1.58, -1.34], "RPBE": [-1.33, -1.09, -0.86]}, "log10_rate_constant_per_s": {"rev-vdW-DF2": [-17.2, -11.5, -7.4], "r²SCAN+rVV10": [-22.5, -15.8, -11.2], "optB88-vdW": [-15.4, -9.9, -6.1], "RPBE": [-10.2, -5.7, -2.5], "range": [12.3, 10.1, 8.7], "range_without_RPBE": [7.1, 5.9, 5.1]}}, "in_rev-vdW-DF2": {"bonded": "Al to 2 Al and 2 Rh; H to 1 Rh (×2)", "bonds_to_the_slab_Å": {"Al1–Rh(s)": [2.43, 2.43], "Al1–Al(s)": [2.92, 2.96], "H11–Rh(s)": [1.65], "H12–Rh(s)": [1.65]}, "own_bonds_Å": {"Al1–N6": 1.78, "C2–N6": 1.46, "N6–C7": 1.46, "Al1–H11": 1.99, "Al1–H12": 2.0}, "bader_charge_e": 0.71, "bader_charges_e": {"Al1": 2.04, "C2": 0.35, "N6": -1.43, "C7": 0.35}, "work_function_eV": {"clean": 5.05, "with_it": 4.4}, "d_band_centre_of_the_bonded_atoms_when_clean_eV": -1.61, "largest_move_of_a_slab_atom_Å": 0.17, "wavenumbers_cm-1": "4 52 63 116 176 180 184 198 214 229 293 300 391 599 609 665 983 1053 1077 1124 1149 1263 1398 1423 1423 1432 1448 1469 1748 1756 2876 2880 2908 2918 2996 2998", "poses_and_their_eV_above_it_on_the_structures_mesh": [["Al to 2 Al and 2 Rh; H to 1 Rh (×2)", 0.0], ["Al to 2 Al and 2 Rh; N to 1 Al; H to 1 Rh", 0.01]], "structure_Å": "Al1 0.00 0.00 1.88; C2 -0.64 -1.03 4.47; H3 -1.17 -1.76 3.83; H4 -1.38 -0.57 5.14; H5 0.08 -1.59 5.10; N6 0.04 -0.03 3.66; C7 0.74 0.94 4.47; H8 1.25 1.69 3.85; H9 1.51 0.45 5.10; H10 0.05 1.48 5.15; H11 1.07 1.66 1.57; H12 -1.21 -1.56 1.57; Al(s) -1.82 1.29 -0.07; Al(s) 1.78 -1.26 -0.07; Rh(s) 0.86 1.26 -0.01; Rh(s) -0.90 -1.23 -0.01"}, "run_times": ["a search for a fragment's poses with the learned potential PET-MAD (76 atoms): 315 s on 16 vCPUs (AMD EPYC).", "relaxations with a learned potential, and not DFT (76 atoms): 30 s on one shared H100.", "rev-vdW-DF2 relaxation of a slab, 4 runs (64 to 76 atoms): 21 to 477 s each on 16 vCPUs (AMD EPYC, Intel Xeon).", "rev-vdW-DF2 single point on a slab, with a search for lower electronic states, 4 runs (64 to 76 atoms): 12 to 1,357 s each on 16 vCPUs (AMD EPYC, Intel Xeon).", "r²SCAN+rVV10 single point on a slab, with a search for lower electronic states, 2 runs (64 to 76 atoms): 72 to 758 s each on 16 vCPUs (AMD EPYC, Intel Xeon).", "optB88-vdW single point on a slab, with a search for lower electronic states, 2 runs (64 to 76 atoms): 21 to 45 s each on 16 vCPUs (AMD EPYC).", "RPBE single point on a slab, with a search for lower electronic states, 2 runs (64 to 76 atoms): 18 to 32 s each on 16 vCPUs (AMD EPYC, Intel Xeon).", "rev-vdW-DF2 force constants of an adsorbate by finite differences in the DFT code, 2 runs (76 atoms): 397 to 402 s each on 16 vCPUs (AMD EPYC)."]}